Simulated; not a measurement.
{"formula": "YFeIrO6", "space_group": "P-31c", "property": "relaxed structure and formation energy", "method": {"name": "r²SCAN+U (U = 2.5 eV on Fe)", "program": "dft", "known_error": "On oxides and halides with a U in our tests, it missed measured formation enthalpies by 0.03 eV per atom and volumes by 1% on average. Its competing phases and elements may have used one too. Put on one zero, their energies agreed within 0.13 meV per atom in nine of ten, but about one magnetic run in fifty ended in another state."}, "notes": ["A learned potential took the relaxation's first steps, and DFT finished it. No distortion of lower symmetry was looked for, except any that an order of spins or orbitals brings, so the crystal may be unstable against one.", "The values with spin–orbit coupling rest on a further run, with no atom moved and the spins started along c. All the others leave it out.", "The hull is built from a list of measured and predicted phases of these elements, in the same method. Most of those were relaxed by a learned potential and then loosely by DFT, which in a few left the potential's cell as it was.", "The energies of the metals with a U, and of O₂, F₂ and Cl₂, each have a shift that is fitted to measured formation enthalpies.", "The formation energy is relative to hcp Y (ferromagnetic in r²SCAN, unlike the real metal; the moments lower that metal by about 40 meV per Y atom), Fe's fitted energy, fcc Ir and O₂'s fitted energy.", "Our list of phases has no other structure of this formula, so none was compared.", "The magnetic orders were compared without spin–orbit coupling, which is strong on Ir, and can change which is lowest.", "r²SCAN+U can choose the wrong magnetic order, or give one to a crystal that really has none."], "caution": "Some of these results are doubtful; see the notes after them.", "values": {"formation_energy_eV_per_atom": -1.79, "energy_above_hull_meV_per_atom": 168, "band_gap_eV": 0.21, "gap_is_direct": false, "least_direct_gap_eV": 0.77, "density_g_per_cm3": 6.92, "volume_Å3_per_atom": 11.55, "magnetic_order": "ferrimagnetic", "kind_of_order_is_decided_in_this_method": true, "net_moment_μB_per_formula_unit": 2.0, "formation_energy_with_spin_orbit_eV_per_atom": -1.799, "band_gap_with_spin_orbit_eV": 0.17, "dimensions_of_bonding": 3, "is_polar": false, "nearest_neighbours_Å": {"Ir–O": 1.94, "Fe–O": 2.05, "Y–O": 2.23}, "neighbours": {"Y": "6 O at 2.23 Å [YO₆ octahedron, angles 78 to 98°]", "Fe": "6 O at 2.05 Å [FeO₆ octahedron, angles 84 to 96°]", "Ir": "6 O at 1.94 Å [IrO₆ octahedron, angles 84 to 93°]", "O": "1 Ir at 1.94 Å, 1 Fe at 2.05 Å and 1 Y at 2.23 Å"}, "shortest_distances_of_other_pairs_Å": {"Y–Ir": 3.06, "Y–Fe": 3.73, "Fe–Ir": 3.73}, "lowest_mixture_of_other_formulas": [{"formula": "Y2FeIrO7", "space_group": "Imma", "share_of_atoms": 0.611, "formation_energy_eV_per_atom": -2.523, "structure_is_by_analogy": true}, {"formula": "FeIr2O6", "space_group": "P4_2/mnm", "share_of_atoms": 0.25, "formation_energy_eV_per_atom": -1.194, "structure_is_from": "our own calculations"}, {"formula": "Fe2O3", "space_group": "R-3c", "share_of_atoms": 0.069, "formation_energy_eV_per_atom": -1.703, "structure_is_from": "the Materials Project"}, {"formula": "O2", "share_of_atoms": 0.069}], "energy_above_that_mixture_meV_per_atom": 168}, "structure": {"cell": {"a": 5.292, "c": 8.571}, "sites": [["Y", "2c", "1/3", "2/3", 0.25], ["Fe", "2b", 0, 0, 0], ["Ir", "2d", "2/3", "1/3", 0.25], ["O", "12i", 0.0434, 0.353, 0.6228]], "relaxed_in": "r²SCAN+U (U = 2.5 eV on Fe)", "before_relaxation": {"source": "a calculated one from the Alexandria database", "space_group": "P-31c", "cell": {"a": 5.343, "c": 8.698}, "sites": [["Y", "2c", "1/3", "2/3", 0.25], ["Fe", "2b", 0, 0, 0], ["Ir", "2d", "2/3", "1/3", 0.25], ["O", "12i", 0.042, 0.3524, 0.6224]]}}, "notes_on_the_results": {"notes": ["Through its 6 O, Y shares edges with 3 Ir, and corners with 6 Fe. Through its 6 O, Fe shares corners with 6 Y and 6 Ir. Through its 6 O, Ir shares edges with 3 Y, and corners with 6 Fe.", "Occupations of the d shells' natural orbitals, out of 1 for each spin, with U = 2.5 eV on Fe: Fe, majority 0.99 × 3, 0.98 × 2 and minority 0.24 × 2, 0.11, 0.10 × 2.", "The electrons with a U may settle in several states, and this is the lowest that a search found in this cell.", "The band gap runs from the top of the valence bands at a point near k = (0.47, −0.22, 0.33) in the minority spin to the bottom of the conduction bands at M in the other. The least direct gap within one spin lies at M. Here k is in the reciprocal axes of the conventional cell.", "The crystal has moments on Ir, which has no U, and in our tests on such compounds so narrow a gap in r²SCAN+U was typically a seventh of HSE06's."]}, "run_times": {"relaxation_and_ground_state": ["The learned potential PET-OMat, first guess at the structure, which DFT may not use (18 atoms): 10 s on 4 vCPUs (Intel Xeon).", "r²SCAN+U single point, 7 runs (18 atoms): from 11 s (24 k-points, spin-polarised, light settings) to 21 s (144 k-points, spin-polarised, light settings) on 4 vCPUs (AMD EPYC), summing to 1.9 min.", "r²SCAN+U single point, 19 runs (spin-polarised): from 9 s (18 atoms, 196 k-points, light settings) to 58 s (36 atoms, 96 k-points, light settings) on 16 vCPUs (AMD EPYC), summing to 7.0 min.", "r²SCAN+U search for the lowest filling of the orbitals, 2 runs (18 atoms, 18 k-points, spin-polarised, light settings): 13 to 30 s each on 4 vCPUs (AMD EPYC).", "r²SCAN+U relaxation, 4 runs (spin-polarised): from 16 s (18 atoms, 144 k-points, 5 steps) to 43 s (18 atoms, 144 k-points, 8 steps) on 16 vCPUs (AMD EPYC), summing to 2.0 min.", "r²SCAN+U single point with band energies, 3 runs (18 atoms, 192 k-points, spin-polarised): from 14 s (bands at 21 k-points) to 24 s (bands at 27 k-points) on 16 vCPUs (AMD EPYC), summing to 58 s.", "r²SCAN+U single point with band energies (18 atoms, 75 k-points, bands at 14 k-points, spin-polarised): 25 s on 4 vCPUs (AMD EPYC).", "r²SCAN+U+SOC single point with band energies (18 atoms, 75 k-points, bands at 14 k-points): 58 s on 16 vCPUs (AMD EPYC).", "Together these used 3.1 vCPU-hours."]}}